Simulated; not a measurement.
{"formula": "Pd5Pt", "space_group": "P-6m2", "property": "magnetic ground state among collinear orders", "method": {"name": "r²SCAN", "program": "dft", "known_error": "On metals with no moment on V to Ni or in an f shell in our tests, it told rightly whether a magnet has a net moment or is an antiferromagnet in 4 of 7, gave moments to 7 of 18 that have no magnetic order, and made weak magnets' moments several times too large. Its competing phases and elements may have used any of our builds. Put on one zero, their energies agreed within 0.13 meV per atom in nine of ten, but about one magnetic run in fifty ended in another state."}, "notes": ["The moments are spins alone, and a site's is that within a sphere whose radius is about 0.4 of its atom's shortest bond.", "A label such as Pd1 counts that element's sites, in the structure's order.", "The values with spin–orbit coupling rest on a further run, with no atom moved and the spins started along c. All the others leave it out."], "caution": "Some of these results are doubtful; see the notes after them.", "structure": {"cell": {"a": 2.744, "c": 13.879}, "sites": [["Pd", "1a", 0, 0, 0], ["Pd", "2g", 0, 0, 0.3319], ["Pd", "2h", "1/3", "2/3", 0.1659], ["Pt", "1d", "1/3", "2/3", 0.5]], "relaxed_in": "r²SCAN", "starting_structure": "a calculated one from the Alexandria database"}, "values": {"magnetic_order": "ferromagnetic", "kind_of_order_is_decided_in_this_method": true, "net_moment_μB_per_formula_unit": 2.38, "magnetisation_T": 0.31, "site_moments_μB": {"Pd1": 0.42, "Pd2": 0.45, "Pd3": 0.43, "Pt": 0.32}, "spin_polarisation_at_fermi_level_percent": -65, "with_spin_orbit": {"sizes_of_spin_moments_μB": {"Pd": 0.44, "Pt": 0.35}, "net_spin_moment_μB_per_formula_unit": 2.48}, "without_it_on_the_same_k_points": {"sizes_of_spin_moments_μB": {"Pd": 0.49, "Pt": 0.44}, "net_spin_moment_μB_per_formula_unit": 2.78}, "list_of_orders": [{"order": "parallel spins", "energy_meV_per_magnetic_atom": 0}, {"order": "no moments", "energy_meV_per_magnetic_atom": 9.6}]}, "ground_state": {"method": "r²SCAN", "program": "dft", "energy_above_hull_meV_per_atom": 44}, "notes_on_the_results": {"notes": ["By their coarse meshes of k-points, the list's energies can be several meV off.", "The polarisation is averaged over about 0.1 eV, and is negative since it favours the minority spin.", "Another structure of this formula, one built by analogy with a form of Pd₄PtBi, in space group C2/m, lies 42 meV per atom below the crystal.", "DFT often gives a metal weak moments that the real one lacks, so this one's may not be real.", "This is the lowest state found from 18 collinear starts. The list's distances and energies, per Pd or Pt atom, are from rougher runs with fewer k-points, on the structure relaxed from parallel spins. With the two compared states relaxed and with the full k-points, the best other state lies 10.9 meV per Pd or Pt atom higher."]}}